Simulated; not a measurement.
{"formula": "Yb4Ni6Al23", "space_group": "C2/m", "property": "electric field gradients and quadrupole couplings", "method": {"name": "r²SCAN", "program": "our DFT code", "known_error": "In our tests on 74 crystals, 83 quadrupole couplings of various elements lay typically 10% from the measured ones, and within 25% four times in five, though small ones can be far off."}, "notes": ["The gradients are for atoms at rest. Vzz is the tensor's principal value of largest size. A coupling is the size of eQVzz/h, for the isotope's tabulated quadrupole moment Q (Stone, IAEA, INDC(NDS)-0833, 2021). A site's number counts its element's sites in the structure's order.", "Spin–orbit coupling is left out, which can move the gradients at and beside Yb. In our tests it moved some heavy elements' by next to nothing, and Bi's in Bi₂Se₃ by over half.", "The remaining notes are on the crystal's structure and ground state.", "r²SCAN binds trivalent Yb too weakly, by about 0.6 eV for each Yb atom beyond its usual error, and divalent YbCl₂ by 0.4, in our tests against measurement. It also puts Yb's filled 4f levels too high, which narrows the gap of a compound of divalent Yb or closes it."], "caution": "Some of these results are doubtful; see the notes after them.", "structure": {"cell": {"a": 15.766, "b": 4.049, "c": 18.008, "beta": 112.72}, "sites": [["Yb", "4i", 0.2637, 0, 0.7178], ["Yb", "4i", 0.4243, 0, 0.0927], ["Ni", "4i", 0.0069, 0, 0.635], ["Ni", "4i", 0.2284, 0, 0.8981], ["Ni", "4i", 0.3109, 0, 0.4334], ["Al", "2a", 0, 0, 0], ["Al", "4i", 0.08, 0, 0.1857], ["Al", "4i", 0.0903, 0, 0.5497], ["Al", "4i", 0.0922, 0, 0.7798], ["Al", "4i", 0.1448, 0, 0.3559], ["Al", "4i", 0.2014, 0, 0.0204], ["Al", "4i", 0.2555, 0, 0.5471], ["Al", "4i", 0.2719, 0, 0.1762], ["Al", "4i", 0.379, 0, 0.9051], ["Al", "4i", 0.39, 0, 0.3373], ["Al", "4i", 0.4321, 0, 0.5615], ["Al", "4i", 0.468, 0, 0.7202]], "relaxed_in": "r²SCAN", "starting_structure": "a measured one from the Crystallography Open Database"}, "values": {"sites": {"Yb1": {"Vzz_1e21_V_per_m2": null}, "Yb2": {"Vzz_1e21_V_per_m2": null}, "Ni1": {"Vzz_1e21_V_per_m2": -1.42, "asymmetry": 0.48, "isotope": "61Ni", "quadrupole_coupling_size_MHz": 5.57, "highest_NQR_line_MHz": 2.89}, "Ni2": {"Vzz_1e21_V_per_m2": 1.73, "asymmetry": 0.32, "isotope": "61Ni", "quadrupole_coupling_size_MHz": 6.77, "highest_NQR_line_MHz": 3.44}, "Ni3": {"Vzz_1e21_V_per_m2": 1.67, "asymmetry": 0.42, "isotope": "61Ni", "quadrupole_coupling_size_MHz": 6.55, "highest_NQR_line_MHz": 3.37}, "Al1": {"Vzz_1e21_V_per_m2": 1.42, "asymmetry": 0.43, "Vzz_axis": "at 49° to its shortest bond (to Al)", "isotope": "27Al", "quadrupole_coupling_size_MHz": 5.05, "highest_NQR_line_MHz": 1.47}, "Al2": {"Vzz_1e21_V_per_m2": 1.29, "asymmetry": 0.96, "Vzz_axis": "at 45° to its shortest bond (to Al)", "isotope": "27Al", "quadrupole_coupling_size_MHz": 4.59, "highest_NQR_line_MHz": 1.22}, "Al3": {"Vzz_1e21_V_per_m2": 2.15, "asymmetry": 0.47, "Vzz_axis": "at 64° to its shortest bond (to Ni)", "isotope": "27Al", "quadrupole_coupling_size_MHz": 7.63, "highest_NQR_line_MHz": 2.2}, "Al4": {"Vzz_1e21_V_per_m2": -2.9, "asymmetry": 0.06, "Vzz_axis": "towards a neighbouring Ni", "isotope": "27Al", "quadrupole_coupling_size_MHz": 10.3, "highest_NQR_line_MHz": 3.08}, "Al5": {"Vzz_1e21_V_per_m2": -2.37, "asymmetry": 0.26, "Vzz_axis": "at 21° to its shortest bond (to Ni)", "isotope": "27Al", "quadrupole_coupling_size_MHz": 8.41, "highest_NQR_line_MHz": 2.49}, "Al6": {"Vzz_1e21_V_per_m2": 2.32, "asymmetry": 0.71, "Vzz_axis": "along a", "isotope": "27Al", "quadrupole_coupling_size_MHz": 8.22, "highest_NQR_line_MHz": 2.28}, "Al7": {"Vzz_1e21_V_per_m2": 3.76, "asymmetry": 0.15, "Vzz_axis": "at 80° to its shortest bond (to Ni)", "isotope": "27Al", "quadrupole_coupling_size_MHz": 13.3, "highest_NQR_line_MHz": 3.98}, "Al8": {"Vzz_1e21_V_per_m2": 3.33, "asymmetry": 0.12, "Vzz_axis": "at 88° to its shortest bond (to Ni)", "isotope": "27Al", "quadrupole_coupling_size_MHz": 11.8, "highest_NQR_line_MHz": 3.53}, "Al9": {"Vzz_1e21_V_per_m2": -2.68, "asymmetry": 0.4, "Vzz_axis": "towards a neighbouring Ni", "isotope": "27Al", "quadrupole_coupling_size_MHz": 9.49, "highest_NQR_line_MHz": 2.77}, "Al10": {"Vzz_1e21_V_per_m2": 1.34, "asymmetry": 0.44, "Vzz_axis": "at 42° to its shortest bond (to Ni)", "isotope": "27Al", "quadrupole_coupling_size_MHz": 4.75, "highest_NQR_line_MHz": 1.38}, "Al11": {"Vzz_1e21_V_per_m2": 3.62, "asymmetry": 0.66, "Vzz_axis": "at 88° to its shortest bond (to Ni)", "isotope": "27Al", "quadrupole_coupling_size_MHz": 12.8, "highest_NQR_line_MHz": 3.59}, "Al12": {"Vzz_1e21_V_per_m2": 0.44, "asymmetry": 0.65, "Vzz_axis": "at 38° to its shortest bond (to Al)", "isotope": "27Al", "quadrupole_coupling_size_MHz": 1.58, "highest_NQR_line_MHz": 0.442}}}, "ground_state": {"method": "r²SCAN", "program": "our DFT code", "energy_above_hull_meV_per_atom": 0, "magnetic_order": "none"}, "notes_on_the_results": {"notes": ["In 10²¹ V/m², Vzz comes out as +7.31 (asymmetry 0.56) at Yb1 and −5.91 (asymmetry 0.91) at Yb2. That isn't given as a value, since the f shell may be partly filled, and this calculation can't be relied on for which of its orbitals are filled.", "By Löwdin's projections, Al11's p orbital along the axis of Vzz holds 0.58 electrons, and the two across it 0.80 each on average; Al7's p orbital along the axis of Vzz holds 0.62 electrons, and the two across it 0.82 each on average; Al8's p orbital along the axis of Vzz holds 0.62 electrons, and the two across it 0.80 each on average. These counts move charge from anions to cations, so they compare only between sites with like neighbours, and to about 0.03 electron. In our tests such counts followed large changes of a gradient, but not always those of about 10%.", "The gradient at Ni1, Ni2 and Ni3 is less sure than the known error says. In our repeats of gradients over 0.3 × 10²¹ V/m² that passed our other checks, our DFT code's and VASP's sizes differed by over a quarter at 17 of 48 sites of Ni and 12 of 44 of Ir, against 4% of all others.", "At Ni1, Ni2 and Ni3, a coarser mesh of k-points may change the gradient by up to a quarter, or by 0.04 × 10²¹ V/m² where it is small.", "Where the asymmetry is near 1, Vzz's sign and axis say little.", "The remaining notes are on the crystal's structure and ground state.", "Spin–orbit coupling takes the ground state's density of states at the Fermi level from 0.31 to 0.57 per eV per atom. So large a change may come from a sharp peak, and is then unreliable."]}, "run_times": {"this_property": ["Our DFT code, r²SCAN single point with electric field gradients, 2 runs (33 atoms): 44 s (120 k-points) and 62 s (216 k-points) on 16 vCPUs (AMD EPYC).", "Our DFT code, r²SCAN single point (33 atoms, 225 k-points): 77 s on 16 vCPUs (AMD EPYC).", "Together these used 49 vCPU-minutes."]}}